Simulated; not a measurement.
{"formula": "La2Ru3PtGe4", "space_group": "P-4m2", "property": "orbital make-up of the electronic states", "method": {"name": "r²SCAN, with Löwdin's projections of the states", "program": "our DFT code", "known_error": "In our tests on 61 crystals, our DFT code and VASP agreed within 0.05 eV on a centre and 1 point on a share nine times in ten, but another choice of orbitals often changes a share by 10 to 60% of itself, and typically moves a centre by 0.1 eV, or by 0.3 for an early metal's d and 0.7 for a metal's p."}, "notes": ["Our DFT code projects the states on free atoms' orbitals, made orthogonal by Löwdin's method, and our own script averages over energy, so counts and shares are approximate.", "A shell's centre is the mean energy of the middle 80% of its filled states, over all its element's atoms, and its marks are the means around their 10% and 90% points. Its count includes its share of the bonds, so a formally empty shell has one too.", "Energies are from the Fermi level, and states are counted down to −12 eV, or −17 for La 5d, Ge 4s and Ge 4p. A shell may have gaps between its marks, so its centre is a mean and needn't be a level. Weight in a distant band can pull a mark far out, and the centre too.", "Densities of states are of both spins, and are converged to about 5%, except beside narrow peaks and in dips. Those at the Fermi level are averaged over about 0.1 eV, so beside a steep edge they take in its tail.", "The rest of the states lies in shells that aren't named, such as most elements' outer s, or in no orbital, as between the atoms. Most metals' empty p shells aren't projected on, so their neighbours' counts and shares take in part of that weight.", "The d shell of La is wide enough to take in part of the neighbours' states, so its weight in the filled states and at the Fermi level can be too high.", "The f shell of La is empty in the free atom, so its count is mixed in from other states, and its weight in the filled states and at the Fermi level depends much on the projection.", "These states are calculated without spin–orbit coupling, which would split Pt 5d."], "structure": {"cell": {"a": 4.261, "c": 10.407}, "sites": [["La", "2g", 0, 0.5, 0.2419], ["Ru", "1a", 0, 0, 0], ["Ru", "1b", 0.5, 0.5, 0], ["Ru", "1c", 0.5, 0.5, 0.5], ["Pt", "1d", 0, 0, 0.5], ["Ge", "2g", 0, 0.5, 0.6248], ["Ge", "2g", 0, 0.5, 0.8878]], "relaxed_in": "r²SCAN", "starting_structure": "a calculated one, made by putting other elements into a structure from the Materials Project or the Crystallography Open Database and relaxing it with the learned potential PET-OMat"}, "values": {"filled_shells": {"La 5d": {"electrons_per_atom": 2.1, "centre_eV": -2.77, "lower_mark_eV": -8.0, "upper_mark_eV": -0.4}, "La 4f": {"electrons_per_atom": 0.2, "centre_eV": -1.98, "lower_mark_eV": -5.3, "upper_mark_eV": -0.3}, "Ru 4d": {"electrons_per_atom": 7.4, "centre_eV": -2.35, "lower_mark_eV": -4.8, "upper_mark_eV": -0.8}, "Pt 5d": {"electrons_per_atom": 8.9, "centre_eV": -4.28, "lower_mark_eV": -5.9, "upper_mark_eV": -2.2}, "Ge 4s": {"electrons_per_atom": 1.3, "centre_eV": -9.35, "lower_mark_eV": -10.5, "upper_mark_eV": -4.9}, "Ge 4p": {"electrons_per_atom": 2.7, "centre_eV": -3.59, "lower_mark_eV": -6.0, "upper_mark_eV": -1.2}}, "states_at_the_fermi_level_per_eV_per_atom": 0.46, "mean_states_per_eV_per_atom_in_ranges_from_the_fermi_level": {"−1.5 to 0 eV": 0.67, "−0.3 to 0 eV": 0.47, "0 to 0.3 eV": 0.4, "0 to 1.5 eV": 0.52}, "shares_at_the_fermi_level_percent": {"Ru 4d": 35, "La 5d": 29, "Ge 4p": 17, "La 4f": 4, "Pt 5d": 4, "Ge 4s": 3, "the rest": 9}, "states_at_the_fermi_level_per_eV_per_atom_of_its_element": {"La 5d": 0.67, "La 4f": 0.087, "Ru 4d": 0.54, "Pt 5d": 0.17, "Ge 4s": 0.03, "Ge 4p": 0.2}}, "ground_state": {"method": "r²SCAN", "program": "our DFT code", "energy_above_hull_meV_per_atom": 21, "magnetic_order": "none"}, "notes_on_the_results": {"notes": ["Within 1.5 eV of the Fermi level the density of states, per eV and atom and averaged over about 0.1 eV, is highest (1.09) at the lower end of that range. Within 1.5 eV of the Fermi level it is lowest (0.34) at +1.45 eV."]}, "run_times": {"this_property": ["Our DFT code, r²SCAN single point with density of states (10 atoms, 256 k-points, 1,792-point k-mesh for the density of states): 33 s on 16 vCPUs (AMD EPYC)."]}}